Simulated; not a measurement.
{"film": "amorphous In–Ga–Zn oxide (In:Ga:Zn = 4:1:1)", "defect": "one added H", "method": "Plane-wave PAW DFT in VASP 6.6.1, with the potentials In_d, Ga_d_GW, Zn, O and H, at 450 eV, in a periodic amorphous cell of about 72 metal atoms, made self-consistent at the one k-point (¼, ¼, ¼). Each run begins with a rough one in PBEsol, which in a charged cell gives a BRMIX warning, as it starts from neutral atoms. Every run is a single point at a structure that r²SCAN relaxed in our DFT code, in a cell that a learned potential had quenched. A defect's structure is a minimum from a search about one site. It needn't be the lowest there, nor its charge the stable one. The cell has one defect for about 100 O, and a uniform background cancels any charge. Its O are matched to the perfect film's by the least movement, which also names any vacant site, and a distance from the defect is from the nearest of that site and its H. r²SCAN and LAK are meta-GGAs, and HSE06 is a screened hybrid. A shift is a core electron's binding energy, as XPS sees it, less its element's mean in the perfect cell. An initial-state shift has no hole, and is that of the depth of r²SCAN's 1s level, for the metals too. A shift with the hole comes from the cost in total energy of taking an electron from one atom's O 1s, In 3d, Ga 2p or Zn 2p shell and out of the cell, while the valence electrons relax, without spin, and the atoms and the other core electrons are held. That cost less the 1s level's depth is set against its mean over eight O, or two atoms of that metal, drawn at random from the perfect cell, and the difference is added to the initial-state shift. A defect's cell is aligned with the perfect one on the levels of the half of the atoms that lie furthest from the defect. The atoms described are any hydroxyl's O, the nearest metal to any H on metal and, where electrons are trapped, the nearby metal or pair of metals whose spheres gain most s electrons in r²SCAN. Beside an H, those must also match the metals that hold the electrons in our DFT code. If that leaves no O or no metal, the most changed one is added, which is that within 4 Å whose 1s level the defect moves most, up or down. In, Ga and Zn count as bonded to O within 2.65, 2.35 and 2.5 Å, and to H within 2.45, 2.2 and 2.25, and H to O within 1.3.", "film's_making": "The film is modelled by 7 cubic, periodic and stoichiometric cells of 174 atoms, with no surface and no hydrogen of their own. A learned potential cooled each from a melt, at 10 K/ps from 1,900 to 700 K, at no pressure. 1 more of this film's cells was dropped for beginning to crystallise. r²SCAN relaxed the cells to zero pressure, though a cube keeps a shear stress of about 1 GPa, and aged them: it put a vacancy (neutral, and +2) or a proton at each O, or a hydride beside each metal atom, relaxed, undid that and relaxed again, and kept any form that was over 0.04 eV lower with no O–O or metal–metal bond. A wider search can still find lower ones. A sputtered or ALD film isn't made so, and its structure may differ.", "known_errors": "An initial-state shift can have the wrong sign beside a defect: in our first 450 or so defects, r²SCAN's hole added 0.4 to 1.0 eV at a hydroxyl, and took 0.3 to 1.0 eV from a metal with trapped electrons, 0.2 ± 0.1 from a hydride's metal and 0.1 ± 0.2 from an O beside a vacancy. Beside a charged defect that was alone, with no free carriers, the shifts would be roughly 0.2 eV higher for each positive charge and lower for each negative one, which can be 100% of them, and that isn't added. The few drawn atoms leave the zero of the shifts with a hole unsure by about 0.04 eV, or 8% of a shift of 0.5 eV. In five defects' cells, a cutoff of 600 eV or four k-points moved r²SCAN's shifts by at most 0.01 eV, or 2% of their mean size. Between gases, such shifts were within about 5% of those of PySCF with all electrons, though each metal had only two or three gases. No larger cell was tried, and no second code has repeated a film.", "lab_check": "Against hydroxyls' measured O 1s shifts in eight crystalline hydroxides and oxyhydroxides, r²SCAN's were 14% (0.16 eV) off on average, mostly too small, which passes our bar of 25%. LAK's and HSE06's were 12% off. In amorphous InGaZnO₄, ZnGa₂O₄ and ZnAl₂O₄, seven separations of O 1s from a metal's line, less the same in that metal's own oxide, were 92% (0.23 eV) off in r²SCAN, which misses that bar, though the sources themselves scatter by 0.1 to 0.3 eV. The shifts of metal–metal bonds in GaSe and InSe had the right sign and were 33% too small, but are too few for a test. No shift at a vacancy or a hydride was checked.", "series": "XPS shifts: added H atoms in amorphous In–Ga–Zn oxide (In:Ga:Zn = 4:1:1)", "cell": {"name": "cell 3, site 84", "atoms_with_no_defect": "In48 Ga12 Zn12 O102", "side_Å": 13.18, "film's_density_g/cm³": 6.37}, "charge": "−1", "hydrogen_is": "a hydroxyl", "atoms_within_4_Å_of_the_defect_or_described_below,_by_their_numbers_in_this_cell,_xyz_in_Å": "H 174: 0.00 0.00 0.00; O 111: 0.72 -0.58 0.32; O 157: -1.58 0.61 0.57; In 47: -0.83 -0.70 2.10; Zn 64: -0.32 2.22 1.06; In 22: 1.78 -0.86 -1.51; O 164: 0.48 1.15 2.53; In 10: -2.62 -0.47 -1.01; O 84: -1.18 -1.38 -2.25; In 24: 2.41 0.83 1.41; O 80: -1.94 -2.14 0.42; O 104: 1.08 0.60 -2.75; O 124: 1.50 2.63 0.41; O 158: 3.11 0.58 -0.67; In 19: 1.88 2.21 -1.62; In 46: -0.58 -3.22 -0.80; O 129: 0.49 -2.34 2.56; O 94: 1.15 -2.79 -1.87; O 153: -2.39 1.42 -2.32; In 16: -0.87 0.58 -3.50; O 155: -0.02 3.11 -2.09; O 85: -1.97 3.14 0.78; Ga 48: -3.25 1.75 1.10; In 29: -1.47 -1.74 4.64", "about_this_form": ["Its H is bonded as at charge +1, and metals nearby trap the two further electrons. Except in Ga-rich films with no In, such forms nearly always lie over their site's form at +1 in HSE06, even with the Fermi level at the conduction edge.", "The film doesn't go back once this defect is undone, so its changes include a lasting rearrangement."], "atoms": [{"line": "O 1s of atom 111", "is": "a hydroxyl's O", "neighbours_(and_how_many_O_each_metal_has)": "In at 2.13 Å (5 O), In at 2.37 Å (5 O), In at 2.45 Å (6 O); H at 0.980 Å", "from_the_defect_Å": 0.98, "in_the_perfect_film": "Zn at 2.06 Å (4 O), In at 2.12 Å (5 O), In at 2.28 Å (6 O), In at 2.34 Å (6 O)", "moved_from_there_Å": 1.38, "initial-state_shift_in_r²SCAN_eV": 0.65, "of_which_the_change_from_the_perfect_film_eV": 0.23, "shift_with_the_hole_eV": {"r²SCAN": 1.29, "LAK": 1.44, "HSE06": 1.28}}, {"line": "In 3d of atom 29", "is": "a metal with a share of the trapped electrons", "neighbours": "O at 2.13, 2.14, 2.18 and 2.49 Å; nearest metal In at 2.82 Å", "from_the_defect_Å": 5.17, "in_the_perfect_film": "O at 2.05, 2.08, 2.08, 2.10 and 2.47 Å; nearest metal Zn at 2.96 Å", "moved_from_there_Å": 0.4, "s_electrons_gained_in_r²SCAN": 0.12, "initial-state_shift_in_r²SCAN_eV": 0.29, "of_which_the_change_from_the_perfect_film_eV": 0.02, "shift_with_the_hole_eV": {"r²SCAN": -0.35, "LAK": -0.37, "HSE06": -0.37}}, {"line": "In 3d of atom 47", "is": "a metal with a share of the trapped electrons", "neighbours": "O at 2.15, 2.16, 2.30, 2.37 and 2.48 Å; nearest metal In at 2.82 Å", "from_the_defect_Å": 2.36, "in_the_perfect_film": "O at 2.06, 2.07, 2.12, 2.19 and 2.40 Å; nearest metal Zn at 2.98 Å", "moved_from_there_Å": 0.39, "s_electrons_gained_in_r²SCAN": 0.07, "initial-state_shift_in_r²SCAN_eV": 0.4, "of_which_the_change_from_the_perfect_film_eV": -0.14, "shift_with_the_hole_eV": {"r²SCAN": -0.23, "LAK": -0.23, "HSE06": -0.26}}], "other_atoms_within_4_Å": {"columns": "the atom (and its neighbours), its distance from the defect in Å, its initial-state shift in r²SCAN, and the change in that from the perfect film, in eV", "rows": ["O 157 (In2GaZn, was In3Zn) 1.79 -0.17 -0.22", "Zn 64 (4 O) 2.48 0.30 0.04", "In 22 (5 O, was 6 O) 2.49 -0.17 -0.36", "O 164 (In3Zn) 2.82 -0.03 -0.38", "In 10 (6 O) 2.85 0.00 -0.38", "O 84 (In3Ga) 2.89 -0.05 0.09", "In 24 (6 O) 2.91 0.16 0.02", "O 80 (In4) 2.92 0.29 -0.33", "O 104 (In3) 3.02 -0.11 0.06", "O 124 (In3Zn) 3.05 0.13 0.05", "O 158 (In4) 3.23 -0.23 -0.31", "In 19 (5 O) 3.32 -0.25 -0.11", "In 46 (5 O, was 4 O) 3.37 0.18 -0.27", "O 129 (In2Ga) 3.51 -0.30 -0.62", "O 94 (In3Zn) 3.55 0.31 -0.25", "O 153 (In4) 3.62 -0.07 -0.10", "In 16 (5 O) 3.65 -0.04 0.00", "O 155 (In2Ga) 3.75 0.00 0.04", "O 85 (InGaZn) 3.79 0.07 -0.38", "Ga 48 (5 O, was 4 O) 3.85 0.09 -0.06"]}, "initial-state_shifts_in_r²SCAN_of_the_cell's_101_O_other_than_a_hydroxyl's": {"mean_change_from_the_perfect_film_of_the_12_within_4_Å_eV": -0.2, "greatest_eV": {"here": 0.8, "at_the_same_sites_in_the_perfect_film": 0.9}, "number_over_+0.8_eV": {"here": 0, "at_the_same_sites_in_the_perfect_film": 2}}, "rough_addition_to_the_shifts_beside_the_defect_if_it_were_alone,_with_no_background_or_free_carriers,_as_a_point_charge_in_the_film's_calculated_static_permittivity_eV": -0.19, "mean_seconds_for_one_hole_on_16_vCPUs,_with_the_last_two_starting_from_r²SCAN's_orbitals": {"the start in PBEsol": 248, "r²SCAN": 415, "LAK": 615, "HSE06": 2941}, "run_times": ["r²SCAN ground state, with core levels and field gradients, in VASP, 2 runs (174 to 175 atoms): 561 to 1,186 s each on 16 vCPUs (AMD EPYC, Intel Xeon).", "single points with a core hole in r²SCAN, then LAK, then HSE06, in VASP, 3 runs (175 atoms): 3,295 to 4,719 s each on 16 vCPUs (AMD EPYC).", "LAK ground state, with core levels and field gradients, in VASP (175 atoms): 672 s on 16 vCPUs (AMD EPYC).", "HSE06 ground state, with core levels and field gradients, in VASP (175 atoms): 3,395 s on 16 vCPUs (Intel Xeon)."]}